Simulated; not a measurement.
{"formula": "Zn3OF4", "space_group": "Cc", "property": "elastic stiffness", "method": {"name": "r²SCAN, from the stresses under strains of about 1% with the atoms relaxed, at 0 K", "program": "dft", "known_error": "In our tests of r²SCAN on semiconductors and insulators without moments, the bulk modulus was typically 6% from the measured one (167 crystals), and the shear modulus 4%, mostly too high (57)."}, "notes": ["The constants are the independent ones, in Voigt's notation, with x along a and y in the plane of a and b.", "The first three moduli are a polycrystal's, as Hill's means of Reuss's and Voigt's bounds, and they give the sound speeds and the Debye temperature. The hydrostatic bulk modulus is a single crystal's, in the limit of zero pressure. The minimum conductivity is Cahill's estimate of what vibrations alone would carry in the same solid fully disordered, at high temperature, and isn't the crystal's.", "An elastically stable crystal can still have unstable vibrations.", "The remaining notes are on the crystal's structure and ground state.", "The gap of a halide in r²SCAN is typically 25 to 35% too narrow, by our tests."], "values": {"bulk_modulus_GPa": 104, "shear_modulus_GPa": 27.1, "young_modulus_GPa": 74.7, "poisson_ratio": 0.38, "elastically_stable": true, "elastic_constants_GPa": {"C11": 134, "C12": 100, "C13": 90.5, "C22": 158, "C23": 77.2, "C33": 137, "C44": 30.1, "C55": 28.3, "C66": 29.0, "C15": 17.2, "C25": 17.0, "C35": 8.1, "C46": 6.3}, "density_g_per_cm3": 5.15, "hydrostatic_bulk_modulus_GPa": 99.9, "bulk_modulus_bounds_GPa": [99.9, 107], "shear_modulus_bounds_GPa": [25.9, 28.3], "universal_anisotropy_index": 0.53, "bulk_over_shear_modulus": 3.83, "young_moduli_along_x_y_z_GPa": [51.8, 81.7, 74.1], "linear_compressibilities_along_x_y_z_per_TPa": [3.45, 2.85, 3.7], "longitudinal_sound_speed_km_per_s": 5.21, "transverse_sound_speed_km_per_s": 2.29, "mean_sound_speed_km_per_s": 2.59, "debye_temperature_K": 340, "minimum_lattice_thermal_conductivity_W_per_m_K": 1.1}, "structure": {"cell": {"a": 10.22, "b": 5.294, "c": 7.334, "beta": 110.63}, "sites": [["Zn", "4a", 0, 0.0063, 0], ["Zn", "4a", 0.1255, 0.4791, 0.2233], ["Zn", "4a", 0.3392, 0.0053, 0.2684], ["O", "4a", 0.1678, 0.16, 0.1479], ["F", "4a", 0.0631, 0.3505, 0.4464], ["F", "4a", 0.3124, 0.3556, 0.8497], ["F", "4a", 0.3908, 0.1663, 0.5466], ["F", "4a", 0.489, 0.2716, 0.2438]], "relaxed_in": "r²SCAN", "starting_structure": "a calculated one from the Alexandria database"}, "ground_state": {"method": "r²SCAN", "program": "dft", "energy_above_hull_meV_per_atom": 95, "magnetic_order": "none"}, "run_times": {"this_property": ["r²SCAN relaxation in a fixed cell for the elastic constants, 9 runs (16 atoms, 108 k-points): from 9 s (2 steps) to 31 s (5 steps) on 16 vCPUs, summing to 2.7 min."]}}